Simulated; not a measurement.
{"formula": "Zn2VWO6", "space_group": "P2_1/c", "property": "effective masses", "method": {"name": "r²SCAN+U without spin–orbit coupling or phonons, as the bare bands' conductivity masses, averaged over each edge's carriers at 300 K", "program": "The DFT code and BoltzTraP2 26.3.1", "known_error": "We have no test on magnets, whose masses depend strongly on the functional and the U."}, "notes": ["A carrier's mass is the harmonic mean over directions.", "The distance to the next band is the least at one k-point, among the states within 0.1 eV of the edge.", "Spin–orbit coupling on its heavy atoms can change the masses markedly.", "The moments are held in their order, which a real crystal may have lost at 300 K. Another order, even of nearly the same energy, can halve or double a heavy mass.", "These masses can depend strongly on the U, and with the same U two codes differed by a quarter in one of our tests. Real carriers in such a crystal may hop as small polarons, which are left out.", "Coordinates of k are in the reciprocal axes of the conventional cell.", "The remaining notes are on the crystal's structure and ground state.", "The gap in r²SCAN+U may be too narrow, but a U on Mo or W can also open a gap in a crystal that is really a metal.", "The magnetic orders were compared without spin–orbit coupling, which is strong on W, and can change which is lowest.", "r²SCAN+U can choose the wrong magnetic order, or give one to a crystal that really has none."], "caution": "Some of these results are doubtful; see the notes after them.", "structure": {"cell": {"a": 5.198, "b": 5.182, "c": 9.258, "beta": 124.14}, "sites": [["Zn", "4e", 0.2594, 0.0274, 0.7469], ["V", "2a", 0, 0, 0], ["W", "2d", 0.5, 0, 0.5], ["O", "4e", 0.1049, 0.1783, 0.4342], ["O", "4e", 0.2738, 0.6853, 0.4353], ["O", "4e", 0.3669, 0.0848, 0.252]], "relaxed_in": "r²SCAN+U (U = 1 eV on V and 3 eV on W)", "starting_structure": "a calculated one from the Alexandria database"}, "values": {"electron_mass_mₑ": 2.0, "electron_masses_by_direction_mₑ": {"along b": 1.3, "at 3° from a": 1.4, "at 3° from the normal to the ab plane": 13}, "electron_density_of_states_mass_mₑ": 2.2, "effective_density_of_conduction_states_at_300_K_per_cm3": 8.3e+19, "conduction_bottom_at": "Γ", "distance_to_the_next_conduction_band_of_its_spin_eV": 0.66, "hole_mass_mₑ": 2.1, "hole_masses_by_direction_mₑ": {"along b": 1.5, "at 3° from a": 1.6, "at 3° from the normal to the ab plane": 8.5}, "hole_density_of_states_mass_mₑ": 4.1, "effective_density_of_valence_states_at_300_K_per_cm3": 2.1e+20, "valence_top_at": "near k = (0.14, 0.3, −0.09)", "distance_to_the_next_valence_band_of_its_spin_eV": 0.07}, "ground_state": {"method": "r²SCAN+U", "program": "dft", "energy_above_hull_meV_per_atom": 90, "magnetic_order": "antiferromagnetic"}, "notes_on_the_results": {"notes": ["The valence band comes within 0.02 eV of its top at a point near k = (0.13, 0.31, −0.11) too.", "HSE06 puts the valence top at zone-boundary point k = (0, 0.5, 0), so the holes' masses may differ from these.", "The remaining notes are on the crystal's structure and ground state.", "The lowest calculated mixture of competing phases rests on the fitted energy of W, with which that metal's compounds are usually off by 0.1 eV for each of its atoms, and seldom by over 0.3. Alloys and other metal-rich compounds of W are left out in r²SCAN+U, and one of them might lower the mixture."]}, "run_times": {"this_property": ["r²SCAN+U single point with band energies, 6 runs (20 atoms, 200 k-points, spin-polarised): from 26 s (bands at 1 k-point) to 64 s (bands at 320 k-points) on 16 vCPUs, summing to 4.8 min.", "BoltzTraP2, band interpolation and Boltzmann transport (20 atoms, 8 bands, 637 irreducible k-points): 10 s on 4 vCPUs (AMD EPYC).", "Together these used 77 vCPU-minutes."]}}